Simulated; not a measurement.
{"formula": "HfSnSi2O7", "space_group": "C2", "property": "piezoelectric response", "method": {"name": "r²SCAN, from the Berry phases and stresses of strained cells, the Born charges and the vibrations at Γ, at 0 K", "program": "dft", "known_error": "In our tests of r²SCAN on three crystals like wurtzite, d₃₃ was 2 to 20% from the measured one, and a soft crystal's coefficients, or those whose electrons' and atoms' parts largely cancel, can be much further off."}, "notes": ["The coefficients are the independent ones of one domain, in Voigt's notation, with x along a and y in the plane of a and b. e is for a held strain, and d for a free crystal. Both change sign in the inverted crystal.", "The values leave out spin–orbit coupling.", "The remaining notes are on the crystal's structure and ground state.", "The gap in r²SCAN is typically 20 to 30% too narrow, by our tests."], "values": {"largest_longitudinal_e_C_per_m2": 1.71, "largest_longitudinal_d_pC_per_N": 20.5, "largest_shear_d_pC_per_N": 52.6, "size_of_hydrostatic_d_pC_per_N": 0.7, "largest_longitudinal_g_mV_m_per_N": 53.8, "largest_thickness_coupling_k2_percent": 4.3, "largest_shear_thickness_coupling_k2_percent": 19.6, "largest_clamped_film_e31f_C_per_m2": 3.43, "largest_harvesting_figure_GPa": 20.0, "e_C_per_m2": {"e14": -2.61, "e16": 1.31, "e21": -0.01, "e22": -0.2, "e23": -0.1, "e25": -0.26, "e34": -0.01, "e36": -0.15}, "d_pC_per_N": {"d14": -42.9, "d16": 42.4, "d21": 0.0, "d22": -0.9, "d23": 0.2, "d25": -2.6, "d34": 0.8, "d36": -3.0}, "elastic_constants_GPa": {"C11": 288, "C12": 64.1, "C13": 98.5, "C22": 156, "C23": 106, "C33": 208, "C44": 85.0, "C55": 93.0, "C66": 55.6, "C15": -10.5, "C25": 30.7, "C35": 17.0, "C46": 24.6}}, "structure": {"cell": {"a": 7.013, "b": 8.667, "c": 4.661, "beta": 100.49}, "sites": [["Hf", "2a", 0, 0, 0], ["Sn", "2a", 0, 0.3931, 0], ["Si", "4c", 0.2111, 0.6812, 0.428], ["O", "2b", 0, 0.6268, 0.5], ["O", "4c", 0.1373, 0.1926, 0.2632], ["O", "4c", 0.1808, 0.8404, 0.2381], ["O", "4c", 0.2081, 0.0447, 0.7575]], "relaxed_in": "r²SCAN", "starting_structure": "a calculated one from the Open Quantum Materials Database"}, "ground_state": {"method": "r²SCAN", "program": "dft", "energy_above_hull_meV_per_atom": 97, "magnetic_order": "none"}, "notes_on_the_results": {"notes": ["The longitudinal e is largest in size along (x, y, z) = (−0.69, 0.57, 0.45), at +1.71 C/m². Of that, +0.09 comes from the electrons with the atoms held, and +1.62 from the atoms' shifts, to which the vibration at 45 cm⁻¹ (66% Sn and 22% O, by kinetic energy) gives +1.41.", "A plate's most nearly longitudinal thickness vibration has a coupling k² of up to 4.3%, with the plate's normal along (x, y, z) = (−0.50, 0.74, 0.44). Along it, the static permittivity with the cell held is 28.7, and the stiffness against stretching is 171 GPa. A shear thickness vibration's k² is up to 19.6%, with the normal along (x, y, z) = (−0.78, 0.00, 0.63). Its motion is along (x, y, z) = (0.00, 1.00, 0.00), with an e of 2.13 C/m² in size and a stiffness at zero field of 43.2 GPa. The static permittivity along that normal is 48.7.", "In a film that its substrate holds in the plane, the transverse coefficient e₃₁,f, which is the charge on its faces for a stretch in the plane, is up to 3.43 C/m² in size, with the film's normal along (x, y, z) = (−0.95, 0.28, 0.16). With that normal, e₃₁,f is −3.43 C/m² for a stretch along (x, y, z) = (0.09, 0.71, −0.69), against +1.68 for one across that. Of the −3.43, +0.02 comes from the electrons with the atoms held, and −3.45 from the atoms' shifts, to which the vibration at 45 cm⁻¹ (66% Sn and 22% O, by kinetic energy) gives −2.63. The harvesting figure e₃₁,f²/ε is up to 20.0 GPa, with the normal along (x, y, z) = (−0.82, 0.47, 0.32), where e₃₁,f is 3.19 C/m² in size and the film's relative permittivity is 57.5.", "In size, the largest longitudinal d is 20.5 pC/N, along (x, y, z) = (−0.74, 0.57, 0.34). The largest voltage coefficient g of a plate with electrodes on its faces, which is d over the free crystal's permittivity, both along its normal, is 53.8 mV m/N, along (x, y, z) = (−0.45, 0.70, 0.56). The largest shear coefficient of any cut is 52.6 pC/N in size, with the field along (x, y, z) = (−0.91, 0.00, 0.41), and the shear in a plane that contains the field. The hydrostatic coefficient, which is the polarisation that an equal pressure on all sides gives, is 0.7 pC/N in size. For a field along the polar axis, in whichever sense gives the larger result, the least of the three principal strain coefficients is −1.2 pC/N."]}, "run_times": {"this_property": ["r²SCAN DFPT Γ-point phonons, permittivity and Born charges with their ground state (11 atoms, 75 k-points, further k-points of its own for the field's response): 23 s on 16 vCPUs (AMD EPYC).", "r²SCAN single point with Berry-phase polarisation, 9 runs (11 atoms, 150 k-points): 9 to 15 s each on 4 vCPUs (AMD EPYC), summing to 1.7 min.", "Together these used 13 vCPU-minutes."]}}